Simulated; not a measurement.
{"formula": "MnInF5", "space_group": "C2/c", "property": "Bader charges", "method": {"name": "r²SCAN+U (U = 1.7 eV on Mn), with Bader's analysis of the density", "program": "our DFT code", "known_error": "In our tests on over 100 crystals, our DFT code's and VASP's mean charges of an element differed by 0.01 e in the median, and by about 0.3 e at most, in perchlorates, where our DFT code's match a calculation with all the electrons."}, "notes": ["A Bader charge is not an oxidation state: in a salt it's usually smaller, and in an alloy it also counts how the atoms share the space.", "Our own script averages the atoms' charges, and gives any maximum of the density on a bond between two like atoms of a non-metal or metalloid to those atoms.", "The remaining notes are on the crystal's structure and ground state.", "In our tests on five chlorides and bromides, the gap in r²SCAN with a U was up to 1.5 eV too narrow. We have tested no fluoride, whose gap may be several eV too narrow.", "r²SCAN+U can choose the wrong magnetic order, or give one to a crystal that really has none."], "values": {"mean_charges_e": {"Mn": 1.69, "In": 2.22, "F": -0.78}, "mean_basin_volumes_Å3": {"Mn": 10.5, "In": 11.3, "F": 16.2}}, "structure": {"cell": {"a": 8.978, "b": 6.526, "c": 7.869, "beta": 116.07}, "sites": [["Mn", "4e", 0, 0.472, 0.25], ["In", "4a", 0, 0, 0], ["F", "4e", 0, 0.1211, 0.25], ["F", "8f", 0.0262, 0.3068, 0.9563], ["F", "8f", 0.2498, 0.4532, 0.3602]], "relaxed_in": "r²SCAN+U (U = 1.7 eV on Mn)", "starting_structure": "a calculated one from the Alexandria database"}, "ground_state": {"method": "r²SCAN+U", "program": "our DFT code", "energy_above_hull_meV_per_atom": 39, "magnetic_order": "antiferromagnetic"}, "run_times": {"this_property": ["Our DFT code, r²SCAN+U single point with Bader charges (14 atoms, 192 k-points, spin-polarised): 35 s on 16 vCPUs (AMD EPYC)."]}}